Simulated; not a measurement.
{"formula": "RhPt3Ge4", "space_group": "Pm", "property": "orbital make-up of the electronic states", "method": {"name": "r²SCAN, with Löwdin's projections of the states", "program": "our DFT code", "known_error": "In our tests on 61 crystals, our DFT code and VASP agreed within 0.05 eV on a centre and 1 point on a share nine times in ten, but another choice of orbitals often changes a share by 10 to 60% of itself, and typically moves a centre by 0.1 eV, or by 0.3 for an early metal's d and 0.7 for a metal's p."}, "notes": ["Our DFT code projects the states on free atoms' orbitals, made orthogonal by Löwdin's method, and our own script averages over energy, so counts and shares are approximate.", "A shell's centre is the mean energy of the middle 80% of its filled states, over all its element's atoms, and its marks are the means around their 10% and 90% points. Its count includes its share of the bonds, so a formally empty shell has one too.", "Energies are from the Fermi level, and states are counted down to −12 eV, or −17 for Ge 4s and Ge 4p. A shell may have gaps between its marks, so its centre is a mean and needn't be a level. Weight in a distant band can pull a mark far out, and the centre too.", "Densities of states are of both spins, and are converged to about 5%, except beside narrow peaks and in dips. Those at the Fermi level are averaged over about 0.1 eV, so beside a steep edge they take in its tail.", "The rest of the states lies in shells that aren't named, such as most elements' outer s, or in no orbital, as between the atoms. Most metals' empty p shells aren't projected on, so their neighbours' counts and shares take in part of that weight.", "These states are calculated without spin–orbit coupling, which would split Pt 5d."], "structure": {"cell": {"a": 5.67, "b": 3.66, "c": 6.173, "beta": 90.2}, "sites": [["Rh", "1a", 0, 0, 0], ["Pt", "1a", 0.4981, 0, 0.1102], ["Pt", "1b", 0.4937, 0.5, 0.4991], ["Pt", "1b", 0.9955, 0.5, 0.614], ["Ge", "1a", 0.3083, 0, 0.7241], ["Ge", "1a", 0.8173, 0, 0.385], ["Ge", "1b", 0.1801, 0.5, 0.2152], ["Ge", "1b", 0.6932, 0.5, 0.8963]], "relaxed_in": "r²SCAN", "starting_structure": "a calculated one from the Open Quantum Materials Database"}, "values": {"filled_shells": {"Rh 4d": {"electrons_per_atom": 8.4, "centre_eV": -3.09, "lower_mark_eV": -5.7, "upper_mark_eV": -1.3}, "Pt 5d": {"electrons_per_atom": 8.9, "centre_eV": -4.28, "lower_mark_eV": -6.6, "upper_mark_eV": -2.2}, "Ge 4s": {"electrons_per_atom": 1.5, "centre_eV": -9.44, "lower_mark_eV": -11.7, "upper_mark_eV": -3.2}, "Ge 4p": {"electrons_per_atom": 2.7, "centre_eV": -4.48, "lower_mark_eV": -8.2, "upper_mark_eV": -1.2}}, "states_at_the_fermi_level_per_eV_per_atom": 0.27, "mean_states_per_eV_per_atom_in_ranges_from_the_fermi_level": {"−1.5 to 0 eV": 0.35, "−0.3 to 0 eV": 0.28, "0 to 0.3 eV": 0.26, "0 to 1.5 eV": 0.31}, "shares_at_the_fermi_level_percent": {"Pt 5d": 32, "Ge 4p": 31, "Rh 4d": 19, "Ge 4s": 12, "the rest": 6}, "states_at_the_fermi_level_per_eV_per_atom_of_its_element": {"Rh 4d": 0.42, "Pt 5d": 0.23, "Ge 4s": 0.066, "Ge 4p": 0.16}}, "ground_state": {"method": "r²SCAN", "program": "our DFT code", "energy_above_hull_meV_per_atom": 0, "magnetic_order": "none"}, "notes_on_the_results": {"notes": ["Within 1.5 eV of the Fermi level the density of states, per eV and atom and averaged over about 0.1 eV, is highest (0.64) at −1.35 eV. Within 1.5 eV of the Fermi level it is lowest (0.16) at −0.60 eV."]}, "run_times": {"this_property": ["Our DFT code, r²SCAN single point with density of states (8 atoms, 360 k-points, 2,376-point k-mesh for the density of states): 69 s on 16 vCPUs (AMD EPYC)."]}}